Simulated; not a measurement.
{"formula": "Cs2LiCo(CN)6", "space_group": "Fm-3m", "property": "surface energy and band edges", "of": {"face": "(1 1 1)", "termination": "half a plane of Li, with 3 N at 1.27 Å beneath it as cut"}, "method": {"name": "r²SCAN on a slab", "program": "dft"}, "notes": ["The cut leaves half of one plane on each side, and a face that ends in a whole plane can have very different values.", "The cut breaks 12.7 Cs–C (3.77 Å), 12.7 Cs–N (3.72 Å) and 6.3 Li–N (2.20 Å) bonds per nm², for the two new faces together.", "The slab is bare and stoichiometric. A learned potential (PET-OMat) chose its cut and starting positions, from which r²SCAN relaxed it.", "The remaining notes are on the crystal's structure and ground state.", "The gap in r²SCAN is typically 20 to 30% too narrow, by our tests.", "r²SCAN puts the magnetic metals Cr, Fe and Co too low in energy beside many of their compounds, so this crystal's energy above the hull may be too high."], "caution": "Some of these results are doubtful; see the notes after them.", "structure": {"cell": {"a": 10.463}, "sites": [["Cs", "8c", 0.25, 0.25, 0.25], ["Li", "4a", 0, 0, 0], ["Co", "4b", 0.5, 0.5, 0.5], ["C", "24e", 0.3213, 0, 0], ["N", "24e", 0.2103, 0, 0]], "relaxed_in": "r²SCAN", "starting_structure": "a calculated one from the Materials Project", "slab": {"atoms": 64, "thickness_A": 12.1, "surface_cell": {"a": 7.4, "b": 12.81, "gamma": 90.0}}}, "values": {"surface_energy_J_per_m2": null, "ionisation_energy_eV": null, "electron_affinity_eV": null}, "ground_state": {"method": "r²SCAN", "program": "dft", "energy_above_hull_meV_per_atom": 49, "magnetic_order": "none"}, "notes_on_the_results": {"notes": ["More than 3.5 Å below the face, neighbouring atoms move 0.5 Å against each other as the slab relaxes, so it may no longer be a piece of this crystal. So its figures are unreliable, and none is given as a value."], "on_the_method": {"known_error": "None applies, since it gives no value."}}, "run_times": {"this_property": ["The learned potential PET-OMat, first guess at the structure, which DFT may not use (16 atoms): 10 s on 4 vCPUs (AMD EPYC).", "The learned potential PET-OMat, screening and relaxations of candidate slabs, 5 runs: from 3.3 min to 15 min (both of those: at most 128 atoms, 1 face) on 16 vCPUs, summing to 41 min.", "r²SCAN relaxation in a fixed cell, 3 runs (6 k-points, cell with vacuum): from 21 s (48 atoms, 5 steps) to 37 s (64 atoms, 5 steps) on 16 vCPUs (AMD EPYC), summing to 92 s.", "r²SCAN single point, 7 runs: from 17 s (48 atoms, 6 k-points, cell with vacuum) to 6.2 min (96 atoms, 64 k-points, cell with vacuum) on 16 vCPUs (AMD EPYC), summing to 12 min.", "r²SCAN single point, 5 runs: from 12 s (16 atoms, 42 k-points) to 39 s (48 atoms, 4 k-points, cell with vacuum) on 4 vCPUs (AMD EPYC), summing to 1.8 min.", "r²SCAN single point with band energies (80 atoms, 6 k-points, bands at 14 k-points, cell with vacuum): 45 s on 16 vCPUs (AMD EPYC).", "r²SCAN single point with band energies, 2 runs (16 atoms, bands at 1 k-point): 5 s (16 k-points) and 6 s (3×3×3 k-mesh) on 4 vCPUs (AMD EPYC).", "HSE06 single point with band energies (16 atoms, 16 k-points, bands at 1 k-point): 8 s on 16 vCPUs (AMD EPYC).", "HSE06 single point (48 atoms, 4 k-points, cell with vacuum): 69 s on 16 vCPUs (AMD EPYC).", "Together these used 15 vCPU-hours.", "These runs were for 4 cuts of its faces together."]}}